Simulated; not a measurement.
{"material": "Pnma GeSe(001) on Cmc2₁ Rb₂S₃(100)", "family": "junctions of semiconductors and insulators", "design": {"substrate": "Rb2S3", "film": "GeSe", "fit": 1}, "method": "One abrupt interface between two stoichiometric slabs in vacuum, at 0 K, with the film strained to the substrate. Indices are on the axes of each space group's standard setting. Each crystal was relaxed beforehand in r²SCAN+rVV10 in VASP. The learned potential PET-MAD ranked its faces and endings, and with D3 chose the arrangement, and but for magnetic metals and some other magnets set the film's thinning and inner displacements and each slab's far face, which DFT holds as they are. r²SCAN+rVV10 in our DFT code (PAW, 480 eV, dipole correction) relaxed up to 6 Å on each side of the interface, and the same atoms of each slab alone, for up to three pairs of endings. The values are those of the pair with the highest work of separation less the cost of its two cuts, which is the potential's less what the bare slabs gain in DFT. Band edges are those of the unstrained bulk crystals in HSE06, plus any spin–orbit shift from r²SCAN in VASP, lined up by the atoms' potentials in each slab's middle, and followed to the interface along any field there.", "check_against_measurements": {"summary": "The valence offsets were compared with published measurements on 103 pairs, whatever face was measured, and the conduction offsets on 40, many of them derived from measured gaps. They were 0.91 and 0.93 eV off (root mean square). Half of the valence offsets were within 0.38 eV, but 19 missed by over 1 eV, and the worst by 3.9 eV. Sorted afterwards, those with a face that is said to be made neutral by a partly filled plane, or with a warning of a field, did no better than predicting no change, and those with a gap of over 6 eV were about 1.2 eV off. The work and the dipole are unchecked. About a fifth of the library was added after this comparison: most of its magnets, ordered alloys and semimetals, every crystal of over 24 atoms, and those with Pr, Nd or a noble gas.", "properties": {"valence offset": {"bar": "missed, with a mean error in a change of 0.92 eV, against a bar of 0.35 and 1.76 for predicting no change", "least_change_taken_as_resolved": "0.95 eV"}, "conduction offset": {"bar": "missed, with a mean error in a change of 0.70 eV, against a bar of 0.35 and 1.42 for predicting no change", "least_change_taken_as_resolved": "0.95 eV"}}}, "warnings": ["Nothing tests how far the two crystals would react in time, or whether this interface could be grown. Other faces, endings or oxygen contents can give very different values."], "caution": "Some of these results are doubtful; see the notes after them.", "substrate": {"formula": "Rb2S3", "space_group": "Cmc2_1", "lattice_lengths_A": [7.463, 10.368, 7.638], "face": "(100)", "cells_in_the_ending": 1, "outer_planes_before_relaxing": "S₂, Rb₄S₂ at 1.7 Å", "on_the_relaxed_bare_face": "each element's outermost atom lies at a depth of 0.0 Å for S and 1.3 Å for Rb", "hse06_gap_eV": 2.4, "r2scan_rvv10_gap_without_spin_orbit_coupling_eV": 1.59, "spin_orbit_coupling_included": true, "bare_ionisation_energy_eV": 5.28, "bare_electron_affinity_eV": 2.88}, "film": {"formula": "GeSe", "space_group": "Pnma", "lattice_lengths_A": [10.904, 3.785, 4.571], "face": "(001)", "cells_in_the_ending": 1, "outer_planes_before_relaxing": "Ge, Se₂ at 1.8 Å, Ge at 2.3 Å", "on_the_relaxed_bare_face": "each element's outermost atom lies at a depth of 0.0 Å for Ge and 1.3 Å for Se", "note": "The lattice lengths are the unstrained crystal's, and the bare levels the strained film's.", "hse06_gap_eV": 1.33, "r2scan_rvv10_gap_without_spin_orbit_coupling_eV": 1.04, "spin_orbit_coupling_included": true, "bare_ionisation_energy_eV": 4.87, "bare_electron_affinity_eV": 3.54}, "fit": "2 cells of GeSe(001) on 1 of Rb₂S₃(100), with [010] along [001], in 79.2 Å² and 130 atoms; the film is strained by +0.9% and −4.9% in the plane and +2.8% along its normal", "values": {"valence_offset_eV": 0.58, "conduction_offset_eV": -0.48, "work_of_separation_J_per_m2": 0.34, "shortest_distance_across_A": 2.52, "interface_dipole_eV": 0.18, "alignment": "straddling (type I), with the lower conduction edge in GeSe and the higher valence edge in GeSe"}, "standard_errors": {}, "definitions": {"valence_offset_eV": "The film's valence edge less the substrate's.", "conduction_offset_eV": "The film's conduction edge less the substrate's.", "work_of_separation_J_per_m2": "The energy to part the interface into two relaxed slabs, with the film still strained.", "shortest_distance_across_A": "The shortest distance between an atom of the substrate and one of the film.", "interface_dipole_eV": "How far joining raises the film's levels against the substrate's, from where a common vacuum level puts them."}, "search": ["the learned potential PET-MAD, with D3's dispersion, relaxed 32 placings, and has a work of separation of 0.34 J/m² for this one", "Rb₂S₃ ends, before relaxing and in one cell of its face, in S₂, Rb₄S₂ at 1.7 Å", "GeSe ends, before relaxing and in one cell of its face, in Ge, Se₂ at 1.8 Å, Ge at 2.3 Å"], "other_endings": [], "bonding": "shortest distance across 2.52 Å (Ge–S, the film's atom first); contacts within 1.17 times their covalent radii and 0.7 Å of both atoms' shortest: Ge–S 1.3 per nm² at 2.52 Å, Ge–Rb 3.8 per nm² at 3.44–3.92 Å, Se–Rb 1.3 per nm² at 3.72 Å", "structure": {"cell_A": [[7.638, 0.0, 0.0], [0.0, 10.368, 0.0], [0.0, 0.0, 56.0]], "symbols": "S S Rb Rb Rb Rb S S S S S S Rb Rb Rb Rb S S S S S S Rb Rb Rb Rb S S S S S S Rb Rb Rb Rb S S S S S S Rb Rb Rb Rb S S S S Ge Se Se Ge Ge Se Se Ge Ge Se Se Ge Ge Se Se Ge Ge Se Se Ge Ge Se Se Ge Ge Se Se Ge Ge Se Se Ge Ge Se Se Ge Ge Se Se Ge Ge Se Se Ge Ge Se Se Ge Ge Se Se Ge Ge Se Se Ge Ge Se Se Ge Ge Se Se Ge Ge Se Se Ge Ge Se Se Ge Ge Se Se Ge Ge Se Se Ge", "substrate_atoms": 50, "positions_from_the_learned_potential_A": [[6.47, 3.04, 6.52], [2.65, 7.33, 6.51], [3.85, 9.7, 8.35], [0.04, 0.66, 8.35], [5.61, 6.09, 7.83], [1.79, 4.27, 7.83], [1.47, 7.5, 8.2], [5.3, 2.86, 8.21], [2.61, 6.86, 9.84], [6.44, 3.51, 9.84], [6.4, 8.59, 10.17], [2.59, 1.79, 10.17], [3.8, 4.44, 11.86], [7.62, 5.93, 11.86], [5.51, 1.08, 11.86], [1.69, 9.28, 11.86], [1.4, 2.13, 11.86], [5.22, 8.23, 11.86], [2.57, 1.68, 13.53], [6.39, 8.69, 13.53], [6.39, 3.5, 13.93], [2.57, 6.86, 13.93], [3.8, 9.63, 15.6], [7.62, 0.74, 15.6], [5.51, 6.27, 15.6], [1.69, 4.1, 15.6], [1.4, 7.32, 15.6], [5.22, 3.05, 15.6], [2.57, 6.86, 17.27], [6.39, 3.5, 17.27], [6.39, 8.69, 17.66], [2.57, 1.68, 17.66], [3.8, 4.51, 19.35], [0.02, 5.98, 19.33], [5.5, 1.06, 19.3], [1.72, 9.28, 19.34], [1.42, 2.16, 19.34], [5.16, 8.18, 19.28], [2.62, 1.76, 21.02], [6.26, 8.53, 21.02], [6.49, 3.61, 21.19], [2.6, 6.88, 21.48], [3.65, 9.64, 23.14], [7.57, 0.64, 22.6], [5.67, 6.21, 23.65], [2.0, 4.16, 23.42], [1.29, 7.41, 23.02], [5.36, 3.02, 22.81], [2.32, 7.13, 24.83], [6.68, 3.15, 24.44], [1.12, 6.22, 49.49], [6.85, 5.18, 48.17], [1.13, 8.38, 48.11], [6.86, 2.65, 47.55], [6.86, 7.88, 46.47], [1.13, 3.03, 45.91], [6.86, 10.32, 45.71], [1.12, 5.51, 45.2], [1.13, 0.27, 44.04], [6.85, 5.15, 43.53], [1.13, 8.2, 43.34], [6.86, 2.71, 42.86], [6.86, 7.9, 41.65], [1.13, 3.01, 41.17], [6.86, 10.34, 40.98], [1.12, 5.45, 40.51], [1.13, 0.27, 39.3], [6.85, 5.15, 38.83], [1.13, 8.2, 38.64], [6.86, 2.71, 38.16], [6.86, 7.9, 36.95], [1.13, 3.01, 36.47], [6.86, 10.34, 36.29], [1.12, 5.45, 35.82], [1.13, 0.27, 34.6], [6.85, 5.15, 34.14], [1.13, 8.2, 33.94], [6.86, 2.71, 33.46], [6.86, 7.9, 32.26], [1.13, 3.01, 31.78], [6.88, 10.33, 31.57], [1.13, 5.46, 31.11], [1.13, 0.26, 29.82], [6.88, 5.14, 29.4], [1.08, 8.17, 29.11], [6.88, 2.7, 28.65], [6.8, 7.83, 27.52], [1.19, 3.2, 27.01], [6.9, 0.02, 26.66], [1.35, 1.03, 25.72], [4.94, 6.22, 49.49], [3.03, 5.18, 48.17], [4.95, 8.38, 48.11], [3.04, 2.65, 47.55], [3.04, 7.88, 46.47], [4.95, 3.03, 45.91], [3.04, 10.32, 45.71], [4.94, 5.51, 45.2], [4.95, 0.27, 44.04], [3.03, 5.15, 43.53], [4.95, 8.2, 43.34], [3.04, 2.71, 42.86], [3.05, 7.9, 41.65], [4.95, 3.01, 41.17], [3.04, 10.34, 40.98], [4.94, 5.45, 40.51], [4.95, 0.27, 39.3], [3.03, 5.15, 38.83], [4.95, 8.2, 38.64], [3.04, 2.71, 38.16], [3.05, 7.9, 36.95], [4.95, 3.01, 36.47], [3.04, 10.34, 36.29], [4.94, 5.45, 35.82], [4.95, 0.27, 34.6], [3.03, 5.15, 34.14], [4.95, 8.2, 33.94], [3.04, 2.71, 33.46], [3.05, 7.9, 32.26], [4.95, 3.01, 31.78], [3.04, 10.32, 31.5], [4.95, 5.46, 31.09], [4.98, 0.29, 29.87], [3.03, 5.18, 29.44], [4.99, 8.22, 29.21], [3.03, 2.72, 28.78], [3.01, 7.92, 27.44], [4.89, 3.32, 27.16], [3.14, 0.02, 27.1], [5.1, 1.42, 25.58]], "relaxed_positions_A": [[6.47, 3.04, 6.52], [2.65, 7.33, 6.51], [3.85, 9.7, 8.35], [0.04, 0.66, 8.35], [5.61, 6.09, 7.83], [1.79, 4.27, 7.83], [1.47, 7.5, 8.2], [5.3, 2.86, 8.21], [2.61, 6.86, 9.84], [6.44, 3.51, 9.84], [6.4, 8.59, 10.17], [2.59, 1.79, 10.17], [3.8, 4.44, 11.86], [7.62, 5.93, 11.86], [5.51, 1.08, 11.86], [1.69, 9.28, 11.86], [1.4, 2.13, 11.86], [5.22, 8.23, 11.86], [2.57, 1.68, 13.53], [6.39, 8.69, 13.53], [6.39, 3.5, 13.93], [2.57, 6.86, 13.93], [3.8, 9.63, 15.6], [7.62, 0.74, 15.6], [5.51, 6.27, 15.6], [1.69, 4.1, 15.6], [1.4, 7.32, 15.6], [5.22, 3.05, 15.6], [2.57, 6.86, 17.27], [6.39, 3.5, 17.27], [6.39, 8.69, 17.66], [2.57, 1.68, 17.66], [3.8, 4.52, 19.34], [0.01, 5.97, 19.32], [5.49, 1.08, 19.32], [1.72, 9.27, 19.36], [1.42, 2.16, 19.34], [5.15, 8.19, 19.27], [2.64, 1.79, 21.01], [6.28, 8.54, 21.0], [6.49, 3.66, 21.19], [2.6, 6.85, 21.48], [3.69, 9.66, 23.12], [7.62, 0.63, 22.57], [5.67, 6.23, 23.61], [2.02, 4.18, 23.48], [1.31, 7.43, 23.02], [5.35, 2.97, 22.76], [2.37, 7.2, 24.85], [6.67, 3.12, 24.4], [1.11, 6.22, 49.35], [6.84, 5.19, 48.03], [1.13, 8.39, 47.97], [6.85, 2.66, 47.41], [6.85, 7.89, 46.34], [1.12, 3.04, 45.77], [6.85, 10.33, 45.58], [1.12, 5.51, 45.07], [1.12, 0.28, 43.91], [6.85, 5.16, 43.39], [1.13, 8.21, 43.2], [6.85, 2.72, 42.72], [6.86, 7.9, 41.52], [1.12, 3.02, 41.04], [6.85, 10.34, 40.85], [1.12, 5.46, 40.38], [1.12, 0.28, 39.16], [6.85, 5.16, 38.7], [1.13, 8.21, 38.5], [6.85, 2.72, 38.03], [6.86, 7.9, 36.82], [1.12, 3.02, 36.34], [6.85, 10.34, 36.15], [1.12, 5.46, 35.68], [1.12, 0.28, 34.47], [6.85, 5.16, 34.0], [1.13, 8.21, 33.81], [6.85, 2.72, 33.33], [6.86, 7.9, 32.12], [1.12, 3.02, 31.64], [6.88, 10.36, 31.5], [1.16, 5.5, 31.07], [1.12, 0.27, 29.73], [6.88, 5.17, 29.36], [1.11, 8.13, 29.16], [6.89, 2.69, 28.59], [6.8, 7.42, 27.74], [1.19, 3.23, 26.98], [6.87, 0.03, 26.57], [1.34, 1.03, 25.7], [4.93, 6.22, 49.35], [3.02, 5.19, 48.03], [4.95, 8.39, 47.97], [3.03, 2.66, 47.41], [3.04, 7.89, 46.34], [4.94, 3.04, 45.77], [3.03, 10.33, 45.58], [4.93, 5.51, 45.07], [4.94, 0.28, 43.91], [3.03, 5.16, 43.39], [4.95, 8.21, 43.2], [3.03, 2.72, 42.72], [3.04, 7.9, 41.52], [4.94, 3.02, 41.04], [3.03, 10.34, 40.85], [4.94, 5.46, 40.38], [4.94, 0.28, 39.16], [3.03, 5.16, 38.7], [4.95, 8.21, 38.5], [3.03, 2.72, 38.03], [3.04, 7.9, 36.82], [4.94, 3.02, 36.34], [3.03, 10.34, 36.15], [4.94, 5.46, 35.68], [4.94, 0.28, 34.47], [3.03, 5.16, 34.0], [4.95, 8.21, 33.81], [3.03, 2.72, 33.33], [3.04, 7.9, 32.12], [4.94, 3.02, 31.64], [3.03, 10.35, 31.42], [4.91, 5.5, 31.05], [4.99, 0.29, 29.79], [3.02, 5.18, 29.37], [4.94, 8.16, 29.25], [3.03, 2.71, 28.75], [3.01, 7.93, 27.4], [4.89, 3.38, 27.15], [3.11, 0.05, 27.15], [5.12, 1.49, 25.54]], "largest_force_eV_per_A": 0.071}, "notes_on_the_results": {"warnings": ["The joined cell has rearranged, moving an atom of Ge in GeSe by 1.3 Å, and another search could end elsewhere.", "The calculated cell of GeSe differs in shape from its measured one by over 5%, so the fit and the strains may not be the real crystal's."]}, "run_times": ["structure search with the learned potential PET-MAD and D3 (130 atoms): 365 s on 16 vCPUs (Intel Xeon).", "r²SCAN+rVV10 potentials and edges of a bulk crystal in our DFT code, 2 runs (8 to 10 atoms): 7 to 9 s each on 16 vCPUs (AMD EPYC).", "HSE06 band edges of a bulk crystal in our DFT code, 2 runs (8 to 10 atoms): 10 to 13 s each on 16 vCPUs (AMD EPYC).", "r²SCAN+rVV10 relaxation of a slab in our DFT code, 3 runs (50 to 130 atoms): 47 to 361 s each on 16 vCPUs (AMD EPYC).", "r²SCAN+rVV10 single point of a slab in our DFT code, 3 runs (50 to 130 atoms): 18 to 161 s each on 16 vCPUs (AMD EPYC)."]}